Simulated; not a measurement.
{"material": "amorphous SiO₂/largely crystalline HfO₂ with an oxide layer of 75% Ge and 25% Pa", "family": "dipole layers between amorphous silica and largely crystalline hafnia", "design": {"dopant": "Pa", "codopant": "Ge", "share": 75}, "added_cations_1e14_per_cm2": {"Ge": 5.44, "Pa": 1.81}, "method": "Learned potentials made this structure. NEP89 quenched the two films, and PET-MAD relaxed them, and then, with every mass set to 25 u, melted the middle of the stack at 5000 K, held it at 3200 K for 4.5 ps, cooled it to 1400 K in 9 ps and then to 100 K, and relaxed it. r²SCAN at 500 eV (PAW, Γ point, dipole correction) then relaxed it for up to 12 steps, towards 0.12 eV/Å. Atoms tagged 0 stayed where the potentials put them, and those tagged 2 moved as one body. The undoped stacks' and crystalline oxides' values were calculated beforehand in the DFT code, with the same PAW files. A threshold shift is the vacuum step of a blank, which is the same stack with a layer of HfO₂, less this stack's.", "check_against_measurements": "This method missed its check: for six elements, differences between mean shifts were 0.32 V off, where 0.25 was allowed and predicting no change gives 0.44. That supports a large change's direction, and not its size. The other quantities are unchecked. No measured shift was compared for Ge. No measured shift was compared for Pa.", "limits": "There is no silicon channel, gate metal or fixed charge, and the layer was put at the interface by hand. The potentials have no explicit long-range electrostatics. PET-MAD's energies favour large dipoles more than r²SCAN's do, so it probably exaggerates differences between layers. The slab's free faces can set its gap. The melt's height is fixed by an assumed volume for each oxide, which the added thickness mostly repeats.", "note": "This is one small glass. Its step scatters from glass to glass by 0.6 to 1.2 V, depending on the layer, so only the mean of many is a prediction. A state's shares are as the DFT code divides it among the atoms, and another division would give other shares.", "zero_of_the_shifts": "The blank only adds HfO₂ to HfO₂, which should shift nothing, yet its vacuum step lies 0.26 ± 0.05 V from that of the stack with no layer, for an unknown cause. So the zero of these shifts is unsure by about that much, and those from the blank were mostly more negative than the measured ones. This layer's mean shift is negative from the blank and positive from the stack with no layer, so the calculation doesn't show which way it moves a threshold.", "threshold_shift_of_all_cells_V": {"mean": -0.126, "standard_error": 0.066, "cells": 125, "mean_from_the_stack_with_no_layer": 0.135}, "r2SCAN": {"vacuum_step_hafnia_less_silica_eV": -1.449, "slab_gap_eV": 2.666, "highest_filled_state_shares": {"O": 0.95, "Si": 0.0, "Hf": 0.05, "Ge": 0.0, "Pa": 0.0}, "lowest_empty_state_shares": {"O": 0.09, "Si": 0.0, "Hf": 0.0, "Ge": 0.01, "Pa": 0.9}, "threshold_shift_V": 0.681, "largest_force_left_eV_per_angstrom": 0.079, "dopants": {"Ge": {"effective_coordination_number": 4.8, "oxygen_bond_angstrom": 1.821, "share_of_its_oxygens_on_Si": 0.29, "share_of_its_oxygens_on_Hf": 0.71}, "Pa": {"effective_coordination_number": 5.21, "oxygen_bond_angstrom": 2.212, "share_of_its_oxygens_on_Si": 0.23, "share_of_its_oxygens_on_Hf": 0.62}}, "Si_O_Si_bridges": 41, "oxygens_on_one_Si": 14, "O_O_bonds": 0}, "structure_from_the_learned_potentials": {"cell_angstrom": [10.5, 10.5, 29.0], "elements": "O Si Si O O Si Si O O Si O O O O O O Si Si O O O O O Si O O O O O Si O O Si Si Si O O O O O Si O Si O O Si O Si O O O O O O Si Si Si O Si O Si O O O O O Si Si Si O O O O O Hf O O O O O Hf O Hf O Hf O O O O Hf O O O O O Hf O Hf Hf O Hf O O Hf Hf O O O O Hf O O Hf O O Hf Hf O Hf Hf O Hf Hf O O O Hf O O O O Hf O Hf O O Hf Hf O O O O O O O O O Ge O Ge Pa O Ge O O O Ge Ge Ge O O O O O Pa O O O O", "tags": "1000100101101101111100110000111110100111001011001001100111001011001001112222122121212212112222211222212112121122122112121111112121122112221111111111111111111111111111111", "positions_angstrom": [[1.173, 3.95, 10.702], [0.858, 0.258, 6.556], [0.683, 7.931, 6.208], [0.767, 7.976, 7.838], [6.226, 0.807, 14.776], [5.648, 7.048, 6.462], [1.409, 3.101, 6.621], [4.846, 5.711, 12.536], [6.904, 7.275, 5.41], [3.022, 1.737, 12.053], [0.066, 9.278, 12.543], [8.52, 2.298, 8.083], [4.428, 1.875, 12.904], [6.85, 1.414, 10.053], [2.857, 6.079, 7.927], [2.637, 0.175, 12.052], [2.559, 4.252, 16.594], [5.315, 0.609, 13.397], [9.305, 7.446, 11.204], [2.156, 8.96, 9.936], [10.346, 3.455, 6.362], [1.143, 9.414, 5.674], [2.053, 2.812, 12.799], [9.572, 9.046, 11.278], [4.306, 6.373, 5.806], [8.108, 4.556, 6.862], [7.948, 8.412, 7.494], [8.141, 2.042, 5.61], [8.209, 9.908, 11.372], [7.728, 2.638, 9.484], [7.599, 5.571, 12.038], [2.045, 6.424, 10.507], [6.233, 6.524, 12.224], [8.178, 8.204, 5.874], [6.829, 10.437, 10.731], [1.36, 10.481, 8.078], [1.685, 6.778, 5.68], [2.97, 2.035, 10.452], [6.344, 9.514, 9.486], [3.311, 8.172, 12.243], [8.206, 0.493, 6.164], [6.148, 6.028, 7.61], [9.11, 2.606, 12.244], [6.993, 0.261, 7.258], [1.401, 5.356, 13.292], [2.925, 7.806, 10.723], [1.627, 2.932, 8.208], [8.802, 3.104, 6.687], [10.114, 9.47, 9.812], [5.395, 8.51, 7.192], [6.852, 3.969, 9.113], [2.307, 3.003, 15.626], [4.2, 7.143, 9.894], [9.749, 0.4, 6.678], [2.838, 5.842, 6.333], [2.275, 3.274, 9.684], [8.068, 6.531, 10.742], [6.625, 7.326, 10.847], [6.639, 9.308, 7.927], [1.596, 1.596, 5.988], [1.072, 4.023, 12.339], [2.412, 4.269, 6.048], [5.876, 10.454, 12.038], [8.73, 2.96, 10.709], [9.667, 7.594, 5.684], [8.064, 9.692, 5.169], [3.22, 5.899, 9.46], [0.899, 9.18, 8.929], [7.376, 5.182, 8.179], [8.331, 5.995, 9.232], [10.024, 3.851, 12.745], [3.517, 4.332, 9.598], [4.434, 6.503, 22.02], [4.104, 8.253, 23.831], [2.955, 10.003, 23.405], [6.913, 4.753, 23.784], [5.958, 3.03, 18.45], [9.357, 8.256, 23.828], [6.955, 10.006, 21.825], [7.51, 3.527, 16.117], [0.292, 1.253, 22.298], [7.039, 8.885, 16.159], [5.548, 4.752, 22.306], [8.092, 1.197, 19.649], [2.958, 3.003, 23.402], [1.66, 4.758, 23.781], [6.051, 5.739, 17.951], [6.961, 6.497, 21.823], [2.777, 0.918, 19.513], [6.89, 9.932, 19.678], [4.431, 3.003, 22.012], [4.43, 10.006, 22.02], [9.682, 6.507, 22.015], [1.659, 1.253, 23.771], [9.356, 4.758, 23.831], [1.753, 6.591, 19.649], [3.604, 3.244, 19.358], [8.211, 6.504, 23.408], [5.546, 1.255, 22.31], [9.354, 1.249, 23.826], [8.21, 3.004, 23.413], [5.583, 1.045, 20.242], [1.706, 3.007, 21.818], [1.628, 2.874, 19.572], [1.589, 1.228, 16.023], [6.962, 3.004, 21.827], [10.216, 1.633, 15.008], [9.682, 3.007, 22.023], [1.531, 4.135, 17.861], [8.131, 1.847, 15.252], [9.676, 10.003, 22.01], [6.915, 8.253, 23.777], [1.83, 7.92, 16.572], [1.706, 10.0, 21.818], [1.71, 6.503, 21.818], [7.465, 3.231, 19.734], [7.016, 6.652, 19.584], [4.1, 1.258, 23.831], [4.48, 1.457, 18.627], [2.958, 6.502, 23.406], [2.421, 8.108, 14.503], [1.32, 9.931, 19.593], [9.937, 4.96, 17.858], [6.088, 7.628, 13.441], [0.701, 4.774, 20.081], [5.867, 5.649, 15.249], [0.297, 4.757, 22.304], [0.623, 6.643, 17.915], [1.663, 8.255, 23.775], [5.76, 10.381, 18.021], [0.607, 8.178, 20.301], [8.209, 10.003, 23.407], [6.912, 1.258, 23.786], [5.173, 9.836, 16.16], [5.811, 8.244, 20.223], [4.102, 4.749, 23.826], [0.296, 8.257, 22.3], [5.544, 8.254, 22.306], [8.427, 6.074, 16.933], [9.289, 3.052, 18.534], [8.382, 5.117, 19.483], [8.564, 0.743, 17.014], [0.111, 7.273, 15.366], [2.325, 8.528, 18.478], [10.329, 4.527, 15.87], [1.527, 0.096, 14.271], [2.312, 5.726, 15.793], [0.621, 5.681, 14.86], [5.831, 4.809, 20.21], [6.987, 5.177, 16.474], [4.358, 6.801, 14.36], [3.594, 0.66, 16.744], [2.659, 9.476, 13.343], [8.96, 10.02, 14.621], [10.076, 1.29, 12.254], [4.098, 4.265, 17.035], [4.685, 4.626, 18.726], [10.307, 0.226, 13.649], [9.574, 1.229, 18.537], [7.942, 2.336, 13.318], [3.526, 5.939, 19.17], [0.698, 9.549, 16.486], [9.979, 9.977, 18.705], [7.908, 8.317, 18.803], [9.004, 9.012, 16.57], [4.178, 8.095, 16.233], [0.316, 1.36, 20.198], [4.296, 9.976, 14.113], [0.814, 1.589, 17.822]]}, "structure_after_r2SCAN": {"cell_angstrom": [10.5, 10.5, 29.0], "elements": "O Si Si O O Si Si O O Si O O O O O O Si Si O O O O O Si O O O O O Si O O Si Si Si O O O O O Si O Si O O Si O Si O O O O O O Si Si Si O Si O Si O O O O O Si Si Si O O O O O Hf O O O O O Hf O Hf O Hf O O O O Hf O O O O O Hf O Hf Hf O Hf O O Hf Hf O O O O Hf O O Hf O O Hf Hf O Hf Hf O Hf Hf O O O Hf O O O O Hf O Hf O O Hf Hf O O O O O O O O O Ge O Ge Pa O Ge O O O Ge Ge Ge O O O O O Pa O O O O", "tags": "1000100101101101111100110000111110100111001011001001100111001011001001112222122121212212112222211222212112121122122112121111112121122112221111111111111111111111111111111", "positions_angstrom": [[1.147, 3.903, 10.655], [0.858, 0.258, 6.556], [0.683, 7.931, 6.208], [0.767, 7.976, 7.838], [6.127, 0.688, 14.711], [5.648, 7.048, 6.462], [1.409, 3.101, 6.621], [4.753, 5.637, 12.336], [6.904, 7.275, 5.41], [2.976, 1.673, 11.993], [0.053, 9.217, 12.464], [8.52, 2.298, 8.083], [4.372, 1.809, 12.854], [6.859, 1.395, 10.061], [2.857, 6.079, 7.927], [2.588, 0.115, 11.981], [2.349, 4.102, 16.454], [5.226, 0.523, 13.335], [9.284, 7.386, 11.186], [2.133, 8.937, 9.944], [10.346, 3.455, 6.362], [1.143, 9.414, 5.674], [2.014, 2.749, 12.738], [9.54, 8.983, 11.223], [4.306, 6.373, 5.806], [8.108, 4.556, 6.862], [7.948, 8.412, 7.494], [8.141, 2.042, 5.61], [8.175, 9.834, 11.358], [7.719, 2.63, 9.474], [7.542, 5.523, 12.002], [2.026, 6.377, 10.47], [6.156, 6.454, 12.136], [8.178, 8.204, 5.874], [6.815, 10.41, 10.717], [1.36, 10.481, 8.078], [1.685, 6.778, 5.68], [2.967, 1.989, 10.402], [6.326, 9.496, 9.477], [3.263, 8.092, 12.21], [8.206, 0.493, 6.164], [6.148, 6.028, 7.61], [9.062, 2.536, 12.21], [6.993, 0.261, 7.258], [1.336, 5.304, 13.204], [2.899, 7.756, 10.68], [1.627, 2.932, 8.208], [8.802, 3.104, 6.687], [10.075, 9.431, 9.768], [5.395, 8.51, 7.192], [6.852, 3.969, 9.113], [2.099, 2.857, 15.489], [4.188, 7.116, 9.874], [9.749, 0.4, 6.678], [2.838, 5.842, 6.333], [2.278, 3.244, 9.665], [8.042, 6.487, 10.724], [6.602, 7.286, 10.795], [6.639, 9.308, 7.927], [1.596, 1.596, 5.988], [1.025, 3.95, 12.281], [2.412, 4.269, 6.048], [5.828, 10.384, 11.995], [8.728, 2.956, 10.686], [9.667, 7.594, 5.684], [8.064, 9.692, 5.169], [3.221, 5.859, 9.446], [0.899, 9.18, 8.929], [7.376, 5.182, 8.179], [8.348, 5.974, 9.22], [9.99, 3.765, 12.732], [3.525, 4.299, 9.597], [4.188, 6.31, 21.843], [3.858, 8.06, 23.654], [2.71, 9.81, 23.228], [6.667, 4.56, 23.608], [5.735, 2.828, 18.281], [9.111, 8.063, 23.652], [6.71, 9.814, 21.649], [7.353, 3.442, 16.013], [0.046, 1.06, 22.122], [6.905, 8.742, 16.022], [5.303, 4.559, 22.13], [7.874, 1.017, 19.498], [2.713, 2.81, 23.226], [1.415, 4.566, 23.604], [5.828, 5.577, 17.793], [6.716, 6.304, 21.647], [2.548, 0.735, 19.36], [6.676, 9.744, 19.514], [4.186, 2.81, 21.835], [4.184, 9.813, 21.844], [9.437, 6.314, 21.839], [1.414, 1.06, 23.594], [9.11, 4.566, 23.655], [1.531, 6.403, 19.494], [3.364, 3.056, 19.18], [7.966, 6.31, 23.232], [5.301, 1.062, 22.133], [9.108, 1.056, 23.65], [7.964, 2.811, 23.237], [5.356, 0.844, 20.078], [1.46, 2.814, 21.642], [1.394, 2.696, 19.405], [1.454, 1.062, 15.946], [6.716, 2.811, 21.65], [10.057, 1.49, 14.94], [9.436, 2.814, 21.846], [1.302, 3.982, 17.702], [7.986, 1.748, 15.182], [9.43, 9.81, 21.833], [6.669, 8.06, 23.6], [1.72, 7.777, 16.458], [1.46, 9.807, 21.641], [1.465, 6.31, 21.642], [7.24, 3.044, 19.554], [6.784, 6.481, 19.426], [3.855, 1.065, 23.654], [4.257, 1.267, 18.482], [2.712, 6.309, 23.23], [2.28, 8.024, 14.398], [1.103, 9.742, 19.422], [9.707, 4.808, 17.699], [5.904, 7.499, 13.384], [0.457, 4.6, 19.907], [5.617, 5.506, 15.105], [0.051, 4.564, 22.127], [0.412, 6.484, 17.752], [1.417, 8.062, 23.599], [5.55, 10.194, 17.874], [0.381, 7.996, 20.121], [7.964, 9.81, 23.23], [6.667, 1.064, 23.609], [5.048, 9.648, 16.021], [5.58, 8.067, 20.048], [3.857, 4.556, 23.649], [0.05, 8.064, 22.124], [5.299, 8.062, 22.13], [8.216, 5.998, 16.764], [9.069, 2.876, 18.362], [8.142, 4.938, 19.294], [8.362, 0.561, 16.875], [-0.054, 7.183, 15.224], [2.179, 8.334, 18.37], [10.116, 4.428, 15.698], [1.425, 0.022, 14.172], [2.125, 5.597, 15.675], [0.444, 5.586, 14.731], [5.594, 4.622, 20.035], [6.777, 5.078, 16.323], [4.138, 6.621, 14.159], [3.415, 0.481, 16.602], [2.541, 9.405, 13.262], [8.875, 9.827, 14.523], [10.01, 1.213, 12.2], [3.888, 4.106, 16.877], [4.456, 4.444, 18.561], [10.193, 0.128, 13.586], [9.357, 1.05, 18.393], [7.865, 2.248, 13.246], [3.302, 5.751, 19.011], [0.595, 9.4, 16.38], [9.76, 9.779, 18.507], [7.704, 8.135, 18.666], [8.865, 8.802, 16.437], [4.053, 7.907, 16.054], [0.074, 1.158, 20.028], [4.187, 9.889, 14.018], [0.599, 1.432, 17.694]]}, "run_times": ["melt and quench of 2 cells with the learned potential PET-MAD, 64 runs (169 atoms): 3,075 to 6,263 s each on 4 vCPUs (AMD EPYC, Intel Xeon).", "r²SCAN relaxation, 128 runs (169 atoms): 196 to 2,552 s each on 16 vCPUs (AMD EPYC, Intel Xeon).", "HSE06 single point, 4 runs (169 atoms): 433 to 587 s each on 16 vCPUs (AMD EPYC)."]}